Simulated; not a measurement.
{"formula": "RbAgThS3", "space_group": "Cmcm", "property": "band gap", "method": {"name": "HSE06, without phonons or spin–orbit coupling, but for the values that name the coupling", "program": "dft", "known_error": "In our tests on 80 compounds of Cu or Ag, HSE06 missed the measured gap by 0.35 eV on average, and was usually too narrow."}, "notes": ["The change that spin–orbit coupling makes to the gap is from HSE06 made self-consistent with it.", "Coordinates of k are in the reciprocal axes of the conventional cell."], "values": {"band_gap_eV": 3.38, "gap_type": "indirect", "valence_top_at": "Γ", "conduction_bottom_at": "zone-boundary point k = (0, 1, 0)", "least_direct_gap_eV": 3.41, "least_direct_gap_at": "zone-boundary point k = (0, 1, 0)", "band_gap_with_spin_orbit_eV": 3.36, "least_direct_gap_with_spin_orbit_eV": 3.41}, "structure": {"cell": {"a": 4.197, "b": 14.301, "c": 10.709}, "sites": [["Rb", "4c", 0, 0.2583, 0.25], ["Ag", "4c", 0, 0.5424, 0.25], ["Th", "4a", 0, 0, 0], ["S", "4c", 0, 0.9378, 0.25], ["S", "8f", 0, 0.3737, 0.5452]], "relaxed_in": "r²SCAN+rVV10", "starting_structure": "a calculated one from the Open Quantum Materials Database"}, "ground_state": {"method": "r²SCAN+rVV10", "program": "dft", "energy_above_hull_meV_per_atom": 0, "band_gap_eV": 2.84, "band_gap_with_spin_orbit_eV": 2.83, "magnetic_order": "none"}, "run_times": {"this_property": ["HSE06 single point with band energies (12 atoms, 48 k-points, bands at 1 k-point): 42 s on 16 vCPUs (Intel Xeon).", "HSE06 single point (12 atoms, 12 k-points): 8 s on 16 vCPUs (AMD EPYC).", "HSE06+SOC single point (12 atoms, 12 k-points): 30 s on 16 vCPUs (AMD EPYC).", "Together these used 21 vCPU-minutes."]}}